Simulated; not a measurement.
{"series": "Ti(CH3CH(CH3)O)2* → Ti(CH3CH(CH3)O)* + CH3CH(CH3)O*, on the clean faces of conductors", "what_changes": "the face", "about": "These values are gathered from the members' own records, and the series may have further members that aren't given here. A pair of members is compared in the methods that have both. The methods disagree on it if two put it in opposite orders, each by more than any stated margin, and it's otherwise too close to tell if one is within that margin. Signs are counted likewise. A percentage is null where the mean size is within the margin. Agreement between methods doesn't show that they're right.", "quantities": [{"quantity": "the reaction's energy, in eV", "methods_and_checks": ["Plane-wave PAW DFT. rev-vdW-DF2 made the structures and vibrations, from starts that learned potentials proposed, and r²SCAN+rVV10, optB88-vdW and RPBE are single points on those structures. optB88-vdW is close kin to rev-vdW-DF2, so their agreement shows little, and RPBE has no dispersion, so it binds large fragments too weakly. A star marks what is adsorbed. Each fragment is alone in its cell on a clean face, where a film that grows is crowded and rough. Energies are electronic, with no zero-point energy unless they say so. Against 9 binding energies of H, O and small molecules on Ru, Rh and Ir, derived from measurements, the mean absolute error was 0.33 eV (29% of the mean size) in rev-vdW-DF2, 0.49 (43%) in r²SCAN+rVV10, 0.33 (29%) in optB88-vdW and 0.29 (25%) in RPBE. In rev-vdW-DF2, all of them were too strong. RPBE's error is mostly that of NH₃ and two alkanes, which it binds too weakly or not at all. In rev-vdW-DF2, 7 differences between them of over 0.2 eV (0.61 on average) were 25% off, and 100% had the right sign. So rev-vdW-DF2 missed our pass mark (0.2 eV and 25%, with differences under 50% off and 85% right in sign). Trends between faces are barely tested. No measured case had a halogen, a precursor or a large ligand, or was on Mo or a compound. In all 26 whole reactions that were checked against tabulated enthalpies (of metal halides, carbonyls and RuO₄), all four methods put the way from the gaseous precursor to the film too far uphill, by a mean 1.6 to 1.9 eV a molecule (47% to 57% of the mean size). Their spread doesn't show this error, and how it's shared among the steps is unknown."], "members": [{"member": "Al₃Ti(110)", "note": "Ti(CH3CH(CH3)O)2* has a moment in r²SCAN+rVV10 that differs from rev-vdW-DF2's by over 2 μB, so that energy may include the slab's own magnetism.", "rev-vdW-DF2": 0.76, "r²SCAN+rVV10": 0.72, "optB88-vdW": 0.8, "RPBE": 0.4}, {"member": "C49-TiSi₂(021)", "note": "Ti(CH3CH(CH3)O)2* moves an atom of the slab by 1.24 Å, so it doesn't simply lie on the face as that was cut.", "rev-vdW-DF2": -0.22, "r²SCAN+rVV10": -0.31, "optB88-vdW": -0.13, "RPBE": -0.48}, {"member": "C54-TiSi₂(111)", "rev-vdW-DF2": 0.04, "r²SCAN+rVV10": 0.04, "optB88-vdW": 0.13, "RPBE": -0.05}, {"member": "C54-TiSi₂(131)", "rev-vdW-DF2": 0.99, "r²SCAN+rVV10": 1.11, "optB88-vdW": 1.0, "RPBE": 0.82}, {"member": "TiN(100)", "rev-vdW-DF2": 1.86, "r²SCAN+rVV10": 1.73, "optB88-vdW": 1.84, "RPBE": 1.57}, {"member": "Ti₅Si₃(0001)", "note": "Ti(CH3CH(CH3)O)2* has no spin in r²SCAN+rVV10, which would make the slab a stronger magnet. Its energy includes rev-vdW-DF2's change with spin less the clean slab's, of -0.02 eV. Ti(CH3CH(CH3)O)2* had the program's warning on its electronic state: unconfirmed state. Ti(CH3CH(CH3)O)* has no spin in r²SCAN+rVV10, which would make the slab a stronger magnet. Its energy includes rev-vdW-DF2's change with spin less the clean slab's, of -0.05 eV. Ti(CH3CH(CH3)O)* had the program's warning on its electronic state: unconfirmed state. CH3CH(CH3)O* has no spin in r²SCAN+rVV10, which would make the slab a stronger magnet. Its energy includes rev-vdW-DF2's change with spin less the clean slab's, of -0.03 eV. CH3CH(CH3)O* had the program's warning on its electronic state: unconfirmed state.", "rev-vdW-DF2": -0.52, "r²SCAN+rVV10": -0.55, "optB88-vdW": -0.46, "RPBE": -0.18}, {"member": "γ-TiAl(110)", "note": "Ti(CH3CH(CH3)O)2* has a moment, but r²SCAN+rVV10 would make the whole slab a magnet. So that method ran without spin, and its energy includes rev-vdW-DF2's change with spin, of -0.01 eV. Ti(CH3CH(CH3)O)2* has a moment in RPBE that differs from rev-vdW-DF2's by over 2 μB, so that energy may include the slab's own magnetism. Ti(CH3CH(CH3)O)* has a moment, but r²SCAN+rVV10 would make the whole slab a magnet. So that method ran without spin, and its energy includes rev-vdW-DF2's change with spin, of -0.02 eV.", "rev-vdW-DF2": 0.79, "r²SCAN+rVV10": 0.9, "optB88-vdW": 0.8, "RPBE": 0.8}], "agreement": {"margin": 0.05, "all methods but RPBE": {"on_each_member's_sign": {"agree": 6, "disagree": 0, "too_close_to_tell": 1}, "on_each_pair's_order": {"agree": 20, "disagree": 0, "too_close_to_tell": 1}}, "all methods": {"on_each_member's_sign": {"agree": 6, "disagree": 0, "too_close_to_tell": 1}, "on_each_pair's_order": {"agree": 18, "disagree": 1, "too_close_to_tell": 2}}, "r²SCAN+rVV10 against rev-vdW-DF2": {"on_each_member's_sign": {"agree": 6, "disagree": 0, "too_close_to_tell": 1}, "on_each_pair's_order": {"agree": 20, "disagree": 0, "too_close_to_tell": 1}, "mean_difference": -0.00857, "mean_absolute_difference_as_percent_of_the_mean_size": 10.0, "mean_absolute_difference_in_changes_between_members_as_percent_of_their_mean_size": 11.5}, "optB88-vdW against rev-vdW-DF2": {"on_each_member's_sign": {"agree": 6, "disagree": 0, "too_close_to_tell": 1}, "on_each_pair's_order": {"agree": 20, "disagree": 0, "too_close_to_tell": 1}, "mean_difference": 0.04, "mean_absolute_difference_as_percent_of_the_mean_size": 6.2, "mean_absolute_difference_in_changes_between_members_as_percent_of_their_mean_size": 5.2}, "RPBE against rev-vdW-DF2": {"on_each_member's_sign": {"agree": 6, "disagree": 0, "too_close_to_tell": 1}, "on_each_pair's_order": {"agree": 18, "disagree": 1, "too_close_to_tell": 2}, "mean_difference": -0.117, "mean_absolute_difference_as_percent_of_the_mean_size": 29.3, "mean_absolute_difference_in_changes_between_members_as_percent_of_their_mean_size": 27.8}}}, {"quantity": "the barrier, as the rise from the reactants to the highest of them, the top and the products, in eV", "methods_and_checks": ["Plane-wave PAW DFT. rev-vdW-DF2 made the structures and vibrations, from starts that learned potentials proposed, and r²SCAN+rVV10, optB88-vdW and RPBE are single points on those structures. optB88-vdW is close kin to rev-vdW-DF2, so their agreement shows little, and RPBE has no dispersion, so it binds large fragments too weakly. A star marks what is adsorbed. Each fragment is alone in its cell on a clean face, where a film that grows is crowded and rough. Energies are electronic, with no zero-point energy unless they say so. Against 15 barriers of small molecules on Ru, Rh, Ir and NiAl, derived from measurements (three are those of functionals that match molecular beams, one of them RPBE), the mean absolute error was 0.41 eV (46% of the mean size) in rev-vdW-DF2, 0.50 (55%) in r²SCAN+rVV10, 0.35 (39%) in optB88-vdW and 0.16 (18%) in RPBE. On average rev-vdW-DF2 put the 7 from the gas 0.56 eV (77%) too low, the 5 splittings on the surface 0.29 eV (31%) too low and the 3 recombinations 0.28 eV (22%) too high. In rev-vdW-DF2, 29 differences between them of over 0.2 eV (0.87 on average) were 58% off, and 86% had the right sign. So rev-vdW-DF2 missed our pass mark (0.2 eV and 25%, with differences under 50% off and 85% right in sign). RPBE met it. Trends between faces are barely tested. No measured case had a halogen, a precursor or a large ligand, or was on Mo or a silicide. In all 26 whole reactions that were checked against tabulated enthalpies (of metal halides, carbonyls and RuO₄), all four methods put the way from the gaseous precursor to the film too far uphill, by a mean 1.6 to 1.9 eV a molecule (47% to 57% of the mean size). Their spread doesn't show this error, and how it's shared among the steps is unknown."], "members": [{"member": "Al₃Ti(110)", "note": "Ti(CH3CH(CH3)O)2* has a moment in r²SCAN+rVV10 that differs from rev-vdW-DF2's by over 2 μB, so that energy may include the slab's own magnetism. The top had the program's warning on its electronic state: unconfirmed state.", "rev-vdW-DF2": 1.13, "r²SCAN+rVV10": 1.2, "optB88-vdW": 1.14, "RPBE": 1.01}, {"member": "C49-TiSi₂(021)", "note": "Ti(CH3CH(CH3)O)2* moves an atom of the slab by 1.24 Å, so it doesn't simply lie on the face as that was cut.", "rev-vdW-DF2": 0.53, "r²SCAN+rVV10": 0.4, "optB88-vdW": 0.59, "RPBE": 0.0}, {"member": "C54-TiSi₂(111)", "rev-vdW-DF2": 0.31, "r²SCAN+rVV10": 0.36, "optB88-vdW": 0.34, "RPBE": 0.13}, {"member": "C54-TiSi₂(131)", "rev-vdW-DF2": 1.59, "r²SCAN+rVV10": 1.72, "optB88-vdW": 1.58, "RPBE": 1.2}, {"member": "TiN(100)", "rev-vdW-DF2": 2.13, "r²SCAN+rVV10": 2.17, "optB88-vdW": 2.09, "RPBE": 1.94}, {"member": "Ti₅Si₃(0001)", "note": "Ti(CH3CH(CH3)O)2* has no spin in r²SCAN+rVV10, which would make the slab a stronger magnet. Its energy includes rev-vdW-DF2's change with spin less the clean slab's, of -0.02 eV. Ti(CH3CH(CH3)O)2* had the program's warning on its electronic state: unconfirmed state. Ti(CH3CH(CH3)O)* has no spin in r²SCAN+rVV10, which would make the slab a stronger magnet. Its energy includes rev-vdW-DF2's change with spin less the clean slab's, of -0.05 eV. Ti(CH3CH(CH3)O)* had the program's warning on its electronic state: unconfirmed state. CH3CH(CH3)O* has no spin in r²SCAN+rVV10, which would make the slab a stronger magnet. Its energy includes rev-vdW-DF2's change with spin less the clean slab's, of -0.03 eV. CH3CH(CH3)O* had the program's warning on its electronic state: unconfirmed state. On a rigid slab the saddle has no imaginary mode, so its lowest one is left out of the rates. The top has no spin in r²SCAN+rVV10, which would make the slab a stronger magnet. Its energy includes rev-vdW-DF2's change with spin less the clean slab's, of -0.02 eV. The top had the program's warning on its electronic state: unconfirmed state.", "rev-vdW-DF2": 0.68, "r²SCAN+rVV10": 0.74, "optB88-vdW": 0.69, "RPBE": 0.78}, {"member": "γ-TiAl(110)", "note": "Ti(CH3CH(CH3)O)2* has a moment, but r²SCAN+rVV10 would make the whole slab a magnet. So that method ran without spin, and its energy includes rev-vdW-DF2's change with spin, of -0.01 eV. Ti(CH3CH(CH3)O)2* has a moment in RPBE that differs from rev-vdW-DF2's by over 2 μB, so that energy may include the slab's own magnetism. Ti(CH3CH(CH3)O)* has a moment, but r²SCAN+rVV10 would make the whole slab a magnet. So that method ran without spin, and its energy includes rev-vdW-DF2's change with spin, of -0.02 eV. The top has a moment, but r²SCAN+rVV10 would make the whole slab a magnet. So that method ran without spin, and its energy includes rev-vdW-DF2's change with spin, of -0.01 eV. The top has a moment in RPBE that differs from rev-vdW-DF2's by over 2 μB, so that energy may include the slab's own magnetism.", "rev-vdW-DF2": 1.28, "r²SCAN+rVV10": 1.44, "optB88-vdW": 1.29, "RPBE": 1.17}], "agreement": {"margin": 0.05, "all methods but RPBE": {"on_each_member's_sign": {"agree": 7, "disagree": 0}, "on_each_pair's_order": {"agree": 20, "disagree": 0, "too_close_to_tell": 1}}, "all methods": {"on_each_member's_sign": {"agree": 6, "disagree": 0, "too_close_to_tell": 1}, "on_each_pair's_order": {"agree": 19, "disagree": 1, "too_close_to_tell": 1}}, "r²SCAN+rVV10 against rev-vdW-DF2": {"on_each_member's_sign": {"agree": 7, "disagree": 0}, "on_each_pair's_order": {"agree": 20, "disagree": 0, "too_close_to_tell": 1}, "mean_difference": 0.0543, "mean_absolute_difference_as_percent_of_the_mean_size": 8.4, "mean_absolute_difference_in_changes_between_members_as_percent_of_their_mean_size": 13.1}, "optB88-vdW against rev-vdW-DF2": {"on_each_member's_sign": {"agree": 7, "disagree": 0}, "on_each_pair's_order": {"agree": 21, "disagree": 0}, "mean_difference": 0.01, "mean_absolute_difference_as_percent_of_the_mean_size": 2.2, "mean_absolute_difference_in_changes_between_members_as_percent_of_their_mean_size": 4.6}, "RPBE against rev-vdW-DF2": {"on_each_member's_sign": {"agree": 6, "disagree": 0, "too_close_to_tell": 1}, "on_each_pair's_order": {"agree": 19, "disagree": 1, "too_close_to_tell": 1}, "mean_difference": -0.203, "mean_absolute_difference_as_percent_of_the_mean_size": 21.2, "mean_absolute_difference_in_changes_between_members_as_percent_of_their_mean_size": 30.8}}}]}